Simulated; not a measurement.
{"formula": "SrLu2O4", "space_group": "Pnma", "property": "self-trapping of a carrier as a small polaron", "of": {"carrier": "hole"}, "method": {"name": "r²SCAN supercell at one k-point, searched from several distortions in PBEsol, with the carrier's self-interaction avoided by taking its energy from an orbital of the distorted, neutral cell and its forces from a run with a twentieth of it, and corrected for the cell's size", "program": "VASP 6.6.1, with our DFT code for the permittivities, and pydefect 0.10.1 for the correction", "known_error": "In 34 cases in oxides and halides, of which only three were free holes, it agreed with measurement on whether a carrier traps itself."}, "notes": ["The remaining notes are on the crystal's structure and ground state.", "The gap in r²SCAN is typically 20 to 30% too narrow, by our tests."], "caution": "The crystal's structure or ground state is in some doubt; see the notes after the results.", "structure": {"cell": {"a": 9.965, "b": 3.331, "c": 11.73}, "sites": [["Sr", "4c", 0.2462, 0.25, 0.1508], ["Lu", "4c", 0.0739, 0.25, 0.3883], ["Lu", "4c", 0.0786, 0.25, 0.8912], ["O", "4c", 0.0757, 0.25, 0.5762], ["O", "4c", 0.2902, 0.25, 0.8306], ["O", "4c", 0.3776, 0.25, 0.521], ["O", "4c", 0.4816, 0.25, 0.2832]], "relaxed_in": "r²SCAN", "starting_structure": "a calculated one from the Open Quantum Materials Database"}, "values": {"trapping_energy_eV": null}, "ground_state": {"method": "r²SCAN", "program": "our DFT code", "energy_above_hull_meV_per_atom": 0, "magnetic_order": "none"}, "notes_on_the_results": {"notes": ["The supercell has 84 atoms, and its images lie 10.0 Å apart. In that cell, at one mean-value k-point, away from Γ, VASP relaxed seven starting distortions with PBEsol, and then with r²SCAN the four lowest that stayed localised. In r²SCAN, at that k-point, the undistorted cell's highest filled orbital is 67% on O and 33% on Lu, counting only what lies within spheres about the atoms. The hole's level is the energy of the highest filled orbital of the distorted, neutral cell.", "Self-trapping energy: not settled, since r²SCAN puts Lu's 4f levels so high that they make much of the valence-band top, from which the hole's energy is counted.", "In the lowest state whose relaxation finished in r²SCAN, the hole traps itself and gains 0.28 eV over a free one at the valence-band top, and its level lies 0.82 eV above that edge. In this small cell the hole is on the verge of spreading out, so these numbers are for the lowest-energy structure in which it stayed localised. The true polaron may be a little wider, with a slightly different energy, and its level's depth is less certain than usual. These numbers, and the structure below, are only for information and may be wrong.", "18% of its orbital is on one O, with 17% on one Lu and 22% in all on three more O, up to 4.4 Å away. The first O's 3 bonds to Lu, of 2.26 to 2.30 Å, change by between −0.03 and +0.03 Å, and its 2 bonds to Sr, of 2.57 Å, lengthen by 0.03 Å.", "These energies already include pydefect's correction for the cell's small size, mostly for the ions' polarisation beyond it. It lowers the hole's energy by 0.34 eV and deepens its level by 0.69 eV, but those parts depend on the supercell. The correction uses a high-frequency permittivity of 3.8 to 4.0 by axis, and a static permittivity of 15.9 to 17.7 by axis.", "The remaining notes are on the crystal's structure and ground state.", "Learned potentials relaxed some other structures of this formula and put them higher, and DFT didn't calculate them, so one may still be lower."]}, "run_times": {"this_property": ["Our DFT code, r²SCAN single point (28 atoms, 24 k-points): 17 s on 4 vCPUs (AMD EPYC).", "Our DFT code, r²SCAN DFPT Γ-point phonons, permittivity and Born charges with their ground state (28 atoms, 24 k-points, further k-points of its own for the field's response): 2.2 min on 16 vCPUs (AMD EPYC).", "pydefect, finite-size charge corrections, 10 runs: 3 to 9 s each on 4 vCPUs, summing to 53 s."]}}